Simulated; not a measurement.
{"material": "amorphous B₅₇N₃₁H₁₂ at 2.640 g/cm³", "family": "covalent amorphous films", "design": {"base": "B", "second": "H", "second_percent": 12, "third": "N", "third_percent": 31, "fourth": null, "fourth_percent": 0, "packing": 88}, "nominal_atomic_percent": {"B": 57.0, "H": 12.0, "N": 31.0}, "method": "One cell of this glass, which learned potentials quenched from the melt and DFT then relaxed. One cell's values scatter about the glass's. Springs hindered gas molecules from forming while it was hot, and where there is Si they also hinder any O from bonding to C or H. The density is an input. So fast a quench leaves far more dangling bonds than a real film has, and the composition may really crystallise or unmix. VASP then calculated the cells in r²SCAN+rVV10 at one k-point, without spin. A cell counts as relaxed if no force is over 0.15 eV/Å. A learned potential proposes how the ions follow a strain or a field, and directions in which it slides are pinned. That can leave one cell's modulus a fifth too high. The moduli are Voigt's averages, an upper bound. Neighbours are counted within 0.4 Å of the sum of their covalent radii but not across four-membered rings, and their means are over the atoms other than hydrogen. The mean bond length averages each kind of bond's median, and leaves out bonds to hydrogen. The formation energy is from the elements' crystals and molecules, whose runs had their own cutoff and k-meshes, with no correction. The electrons' responses are plain r²SCAN's. ε∞ and the Born charges are from our DFT code, by perturbation theory on a 6×6×6 mesh, and the ions' part of κ from its r²SCAN+rVV10 forces at one k-point, all with the cells as VASP had relaxed them. VASP's spectrum, of independent electrons on a 2×2×2 mesh, serves only to test each cell's gap and ε∞. No index is given.", "check_against_measurements": {"summary": "Against measurements on deposited films, at their measured densities, this method's mean error, and its root-mean-square error in a change, were: Young's modulus 15% high and 31% (9 cases, and 4 with no value); index 31% high and 76% (10 cases, and 7 with no value); dielectric constant κ 4% low and 23% (13 cases, and 1 with no value). Over amorphous materials of all sorts, they were 1% high and 2% for 50 bond lengths, and 1% high and 13% for 53 coordination numbers. The index did no better than predicting no change. No formation energy or thermal conductivity was compared. Those cases had ε∞, the Born charges and the forces from VASP, so κ with our DFT code's hasn't been compared with measurements.", "properties": {"Young's modulus": {"bar": "missed, with an error in a change of 31%, against a bar of 22% and 143% for predicting no change", "least_change_taken_as_resolved": "37%"}, "dielectric constant κ": {"bar": "missed, with an error in a change of 23%, against a bar of 15% and 40% for predicting no change", "least_change_taken_as_resolved": "27%"}, "mean bond length": {"bar": "missed, with an error in a change of 2.7% among films, against a bar of 2% and 22% for predicting no change", "least_change_taken_as_resolved": "4%"}, "mean coordination number": {"bar": "missed, with an error in a change of 13% (15% among films), against a bar of 10% and 69% for predicting no change", "least_change_taken_as_resolved": "17%"}}, "failed": {"refractive index": "an error in a change of 76%, against a bar of 3.5% and 18% for predicting no change"}}, "atoms_in_the_cell": {"B": 63, "H": 13, "N": 34}, "density_g_per_cm3": 2.64, "mean_coordination": 4.134, "mean_bond_length_angstrom": 1.61, "formation_energy_ev_per_atom": -0.428, "pressure_gpa": 11.944, "static_dielectric_constant": 10.84, "electronic_dielectric_constant": 7.561, "hse06_gap_between_levels_at_gamma_ev": 1.397, "failures": ["It gave no elastic constants. The learned potential, which proposes the ions' moves, kept sliding into other minima."], "structure_from_the_learned_potential": {"cubic_cell_side_angstrom": 9.029, "positions_angstrom": {"B": [[0.428, 3.166, 7.07], [4.924, 8.502, 8.9], [2.47, 1.347, 5.403], [0.828, 5.721, 7.142], [0.968, 4.109, 4.663], [5.573, 5.856, 8.123], [6.162, 8.51, 5.69], [1.018, 4.954, 8.622], [5.37, 2.233, 4.563], [3.337, 8.901, 1.822], [5.405, 1.822, 1.157], [8.508, 8.439, 2.669], [3.849, 6.548, 2.62], [3.522, 0.995, 6.747], [0.152, 0.87, 4.558], [2.197, 0.512, 8.689], [4.478, 8.591, 5.828], [5.673, 4.747, 6.413], [6.014, 4.807, 4.454], [3.511, 2.507, 8.073], [2.331, 1.329, 3.669], [3.265, 5.774, 4.333], [2.768, 2.233, 1.423], [4.411, 2.474, 6.475], [3.158, 5.008, 2.864], [4.427, 5.858, 6.815], [6.945, 0.61, 4.757], [0.109, 6.182, 3.667], [7.877, 4.09, 2.874], [7.463, 4.884, 0.508], [5.297, 0.234, 4.398], [1.718, 4.698, 2.084], [4.881, 6.849, 0.383], [1.179, 2.708, 3.242], [4.169, 1.253, 5.205], [3.445, 7.573, 8.766], [2.976, 6.962, 7.203], [5.629, 8.549, 7.311], [8.31, 5.392, 5.893], [3.906, 7.007, 5.697], [7.511, 2.508, 3.437], [5.84, 3.352, 8.335], [0.226, 6.35, 1.402], [1.902, 2.597, 6.341], [4.538, 3.92, 2.59], [5.575, 5.171, 2.155], [8.836, 0.907, 8.629], [7.534, 1.495, 7.798], [0.636, 8.147, 7.189], [3.864, 8.618, 7.512], [7.043, 3.084, 6.073], [8.184, 7.776, 5.25], [6.198, 7.455, 8.45], [7.437, 2.352, 1.075], [2.258, 2.896, 4.516], [7.251, 9.027, 7.003], [7.212, 7.397, 0.673], [4.698, 5.655, 5.2], [3.772, 5.896, 8.422], [0.084, 0.913, 2.174], [0.408, 3.062, 0.802], [3.544, 4.024, 4.152], [6.291, 0.277, 1.902]], "H": [[2.213, 6.178, 4.736], [5.054, 8.602, 3.465], [3.305, 4.978, 8.988], [1.734, 7.905, 0.925], [8.973, 1.435, 5.56], [2.255, 7.696, 3.028], [7.078, 6.151, 3.145], [3.175, 4.324, 6.875], [4.293, 2.027, 2.607], [4.423, 3.199, 8.659], [1.889, 8.441, 4.65], [8.353, 5.926, 7.07], [6.511, 7.404, 5.37]], "N": [[8.37, 8.22, 6.612], [6.416, 2.172, 8.992], [6.248, 4.684, 8.808], [0.398, 4.749, 3.414], [7.258, 8.312, 1.784], [5.045, 6.445, 1.784], [8.046, 2.615, 6.996], [2.615, 1.039, 2.321], [5.042, 3.573, 4.044], [0.277, 7.14, 2.63], [1.488, 7.013, 6.932], [6.747, 5.187, 3.11], [5.634, 3.267, 6.832], [1.573, 3.199, 1.837], [7.01, 4.586, 5.66], [6.647, 1.732, 2.224], [2.711, 1.817, 0.002], [1.626, 0.391, 4.614], [0.911, 0.231, 8.076], [8.542, 6.471, 4.898], [3.223, 7.771, 2.728], [6.851, 2.126, 4.795], [0.523, 4.508, 6.016], [2.547, 8.409, 0.583], [0.717, 3.609, 8.505], [4.955, 0.323, 1.163], [9.003, 1.847, 3.344], [8.874, 1.591, 0.893], [8.033, 3.756, 1.327], [1.25, 5.52, 0.94], [3.134, 3.305, 6.86], [8.15, 8.838, 4.206], [8.0, 6.196, 0.729], [4.267, 2.655, 1.8]]}}, "structure_relaxed_by_dft": {"cubic_cell_side_angstrom": 9.029, "positions_angstrom": {"B": [[0.39, 3.129, 7.101], [4.991, 8.504, 8.893], [2.425, 1.349, 5.391], [0.774, 5.747, 7.152], [0.89, 4.027, 4.854], [5.616, 5.854, 8.108], [6.104, 8.353, 5.639], [0.959, 4.983, 8.6], [5.354, 2.246, 4.596], [3.229, 8.911, 1.817], [5.393, 1.807, 1.178], [8.571, 8.41, 2.674], [3.903, 6.631, 2.61], [3.568, 0.926, 6.611], [0.153, 0.935, 4.517], [2.124, 0.557, 8.71], [4.406, 8.567, 5.684], [5.671, 4.738, 6.406], [6.029, 4.781, 4.488], [3.321, 2.821, 8.297], [2.425, 1.326, 3.714], [3.415, 5.831, 4.269], [2.745, 2.224, 1.45], [4.372, 2.413, 6.487], [3.19, 5.049, 2.889], [4.413, 5.872, 6.804], [6.95, 0.529, 4.804], [0.132, 6.029, 3.691], [7.785, 4.039, 2.929], [7.502, 4.877, 0.535], [5.328, 0.13, 4.346], [2.022, 4.736, 1.79], [4.892, 6.833, 0.344], [1.004, 3.077, 3.199], [4.136, 1.205, 5.052], [3.49, 7.637, 8.708], [2.961, 6.955, 7.223], [5.766, 8.645, 7.355], [8.294, 5.401, 5.949], [3.81, 7.004, 5.622], [7.456, 2.44, 3.424], [6.076, 3.358, 8.269], [0.276, 6.309, 1.444], [1.856, 2.595, 6.327], [4.549, 3.88, 2.615], [5.522, 5.165, 2.206], [8.781, 0.896, 8.624], [7.398, 1.401, 7.86], [0.643, 8.179, 7.186], [3.952, 8.677, 7.471], [7.042, 3.033, 6.082], [8.352, 7.766, 5.198], [6.24, 7.424, 8.441], [7.462, 2.322, 1.103], [2.218, 2.949, 4.508], [7.249, 0.03, 6.719], [7.278, 7.375, 0.665], [4.699, 5.605, 5.236], [3.777, 5.929, 8.413], [0.201, 0.922, 2.162], [0.411, 3.084, 0.803], [3.546, 4.029, 4.204], [6.329, 0.227, 1.919]], "H": [[2.58, 6.565, 4.887], [5.13, 8.516, 3.384], [3.314, 5.024, 8.986], [1.754, 7.853, 0.821], [8.952, 1.477, 5.528], [2.216, 7.63, 3.016], [7.072, 6.151, 3.156], [3.163, 4.266, 6.788], [4.269, 1.978, 2.668], [4.16, 3.449, 8.853], [1.816, 8.46, 4.621], [8.321, 6.009, 7.113], [6.466, 7.266, 5.304]], "N": [[8.422, 8.248, 6.544], [6.412, 2.158, 9.006], [6.318, 4.675, 8.77], [0.186, 4.468, 3.596], [7.323, 8.281, 1.779], [5.03, 6.439, 1.751], [7.985, 2.563, 7.065], [2.475, 1.052, 2.313], [5.048, 3.572, 4.07], [0.323, 7.028, 2.691], [1.489, 7.033, 6.944], [6.706, 5.196, 3.148], [5.588, 3.245, 6.858], [1.608, 3.291, 1.778], [7.024, 4.556, 5.702], [6.646, 1.69, 2.239], [2.694, 1.83, 0.013], [1.585, 0.415, 4.584], [0.881, 0.271, 8.066], [8.599, 6.417, 4.909], [3.183, 7.795, 2.733], [6.824, 2.082, 4.822], [0.493, 4.523, 6.14], [2.547, 8.427, 0.533], [0.678, 3.634, 8.503], [4.992, 0.315, 1.157], [9.012, 1.906, 3.303], [8.894, 1.621, 0.878], [8.013, 3.751, 1.371], [1.324, 5.572, 0.874], [3.1, 3.251, 6.905], [8.189, 8.836, 4.184], [8.056, 6.171, 0.754], [4.252, 2.609, 1.859]]}}, "run_times": ["melt and quenches on learned NEPs in LAMMPS, and an anneal on PET-MAD-S 1.6, 6 runs (106 to 110 atoms): 7,137 to 7,267 s each on 4 vCPUs (AMD EPYC).", "r²SCAN response to a field in our DFT code, 3 runs (106 to 110 atoms): 40 to 43 s each on one H100.", "r²SCAN+rVV10 force constants in our DFT code, with no result: 453 s on 8 vCPUs (Intel Xeon).", "r²SCAN+rVV10 force constants in our DFT code, along moves proposed by the learned potential PET-MAD-S 1.6, 2 runs (110 atoms): 328 to 683 s each on 8 vCPUs (AMD EPYC, Intel Xeon)."]}